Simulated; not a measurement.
{"formula": "SrSnB12", "space_group": "Fm-3m", "property": "Bader charges", "method": {"name": "r²SCAN, with Bader's analysis of the density", "program": "our DFT code", "known_error": "In our tests on over 100 crystals, our DFT code's and VASP's mean charges of an element differed by 0.01 e in the median, and by about 0.3 e at most, in perchlorates, where our DFT code's match a calculation with all the electrons."}, "notes": ["A Bader charge is not an oxidation state: in a salt it's usually smaller, and in an alloy it also counts how the atoms share the space.", "Our own script averages the atoms' charges, and gives any maximum of the density on a bond between two like atoms of a non-metal or metalloid to those atoms.", "The values leave out spin–orbit coupling."], "values": {"mean_charges_e": {"Sr": 1.55, "Sn": 1.23, "B": -0.23}, "mean_basin_volumes_Å3": {"Sr": 16.7, "Sn": 19.8, "B": 9.2}}, "structure": {"cell": {"a": 8.382}, "sites": [["Sr", "4a", 0, 0, 0], ["Sn", "4b", 0.5, 0.5, 0.5], ["B", "48g", 0.1015, 0.25, 0.25]], "relaxed_in": "r²SCAN", "starting_structure": "a calculated one from the Alexandria database"}, "ground_state": {"method": "r²SCAN", "program": "our DFT code", "energy_above_hull_meV_per_atom": 102, "magnetic_order": "none"}, "notes_on_the_results": {"notes": ["The remaining notes are on the crystal's structure and ground state.", "At its size, the gap in r²SCAN is typically 20 to 40% too narrow, by our tests, and can be under half the real one."]}, "run_times": {"this_property": ["Our DFT code, r²SCAN single point with Bader charges (14 atoms, 7×7×7 k-mesh): 11 s on 4 vCPUs (AMD EPYC)."]}}